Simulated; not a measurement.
{"formula": "CaGeN2", "space_group": "I-42d", "property": "electronic permittivity and Born charges", "method": {"name": "HSE06 perturbation theory, with the ions held, on the structure from r²SCAN", "program": "dft", "known_error": "In our tests of HSE06 on 19 crystals without moments, the electronic permittivity was typically 2% from the measured one, and at worst 35% too low."}, "notes": ["The indices and the reflectance, at normal incidence, hold well below the gap and above the vibrations, and the polarisability is by Clausius and Mossotti's relation. A single permittivity is a mean over directions, and the single index and the reflectance follow from the mean electronic permittivity. The principal indices are listed lowest first, and the birefringence is their spread.", "Tensors have x along a and y in the plane of a and b, and a Born tensor is that of the atom at its site's listed position, with a row for each direction of the field.", "The structure's stability wasn't tested in HSE06.", "The remaining notes are on the crystal's structure and ground state.", "A real form can lie above another if it is made at high pressure or temperature. DFT can also misrank two forms, as r²SCAN puts rutile above anatase, and hcp Co above bcc.", "The gap in r²SCAN is typically 20 to 30% too narrow, by our tests."], "caution": "The crystal's structure or ground state is in some doubt; see the notes after the results.", "values": {"electronic_permittivity": 4.93, "refractive_index": 2.22, "principal_refractive_indices": [2.178, 2.24, 2.24], "birefringence": 0.062, "reflectance_below_the_gap": 0.144, "electronic_polarisability_Å3_per_formula_unit": 7.11, "electronic_permittivity_tensor": [[5.02, 0, 0], [0, 5.02, 0], [0, 0, 4.74]], "born_charges_e": [{"site": "Ca", "mean": 2.37, "tensor": [[2.42, -0.03, 0], [0.03, 2.42, 0], [0, 0, 2.27]]}, {"site": "Ge", "mean": 3.14, "tensor": [[3.32, -0.47, 0], [0.47, 3.32, 0], [0, 0, 2.77]]}, {"site": "N", "mean": -2.75, "tensor": [[-2.64, 0, 0], [0, -3.1, 0.34], [0, 0.64, -2.52]]}]}, "structure": {"cell": {"a": 5.419, "c": 7.157}, "sites": [["Ca", "4a", 0, 0, 0], ["Ge", "4b", 0, 0, 0.5], ["N", "8d", 0.3295, 0.25, 0.125]], "relaxed_in": "r²SCAN", "starting_structure": "a calculated one from the Materials Project"}, "ground_state": {"method": "r²SCAN", "program": "dft", "energy_above_hull_meV_per_atom": 7, "magnetic_order": "none"}, "notes_on_the_results": {"notes": ["The remaining notes are on the crystal's structure and ground state.", "The crystal lies 7 meV per atom above another structure of this formula, one from our own calculations in space group Pca2_1."]}, "run_times": {"this_property": ["HSE06 single point (8 atoms, 3×3×3 k-mesh): 6 s on 16 vCPUs (AMD EPYC).", "HSE06 DFPT permittivity and Born charges with their ground state (8 atoms, 3×3×3 k-mesh, 4×4×4 k-mesh for the field's response in a reduced basis, 3×3×3 k-mesh for the exact exchange in that response): 4.6 min on 16 vCPUs (AMD EPYC).", "Together these used 75 vCPU-minutes."]}}